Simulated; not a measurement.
{"material": "amorphous SiO₂/largely crystalline HfO₂ with an oxide layer of W, at 3.6×10¹⁴ cations/cm²", "family": "thinner and thicker dipole layers between amorphous silica and largely crystalline hafnia", "design": {"dopant": "W", "codopant": null, "share": 50, "cations": 4}, "added_cations_1e14_per_cm2": {"W": 3.63}, "method": "Learned potentials made this structure. NEP89 quenched the two films, and PET-MAD relaxed them, and then, with every mass set to 25 u, melted the middle of the stack at 5000 K, held it at 3200 K for 4.5 ps, cooled it to 1400 K in 9 ps and then to 100 K, and relaxed it. r²SCAN at 500 eV (PAW, Γ point, dipole correction) then relaxed it for up to 12 steps, towards 0.12 eV/Å. Atoms tagged 0 stayed where the potentials put them, and those tagged 2 moved as one body. The undoped stacks' and crystalline oxides' values were calculated beforehand in the DFT code, with the same PAW files. A threshold shift is the vacuum step of a blank, which is the same stack with a layer of HfO₂, less this stack's. The blank's layer has as many cations as this one. What HSE06 adds to the blank is taken from a blank with eight. No cell was tested for whether bonds still join the silica to the hafnia.", "check_against_measurements": "At this dose the method failed its check. With La, Al and Y, mean shifts from the blank were 0.165 V off, where predicting no shift gives 0.166, though the three came out in the measured order. From the stack with no layer, which wasn't the check's zero, they were 0.05 V off. The measured values were interpolated or scaled from other doses, and the other elements and quantities are unchecked at this one. No measured shift was compared for W.", "limits": "There is no silicon channel, gate metal or fixed charge, and the layer was put at the interface by hand. The potentials have no explicit long-range electrostatics. PET-MAD's energies favour large dipoles more than r²SCAN's do, so it probably exaggerates differences between layers. The slab's free faces can set its gap. The melt's height is fixed by an assumed volume for each oxide, which the added thickness mostly repeats.", "note": "This is one small glass. Its step scatters from glass to glass by 0.6 to 1.2 V, depending on the layer, so only the mean of many is a prediction. A state's shares are as the DFT code divides it among the atoms, and another division would give other shares.", "zero_of_the_shifts": "The blank only adds HfO₂ to HfO₂, which should shift nothing, yet its vacuum step lies 0.21 ± 0.05 V from that of the stack with no layer, for an unknown cause. So the zero of these shifts is unsure by about that much, and those from the blank were mostly more negative than the measured ones. This layer's mean shift is negative from the blank and positive from the stack with no layer, so the calculation doesn't show which way it moves a threshold.", "threshold_shift_of_all_cells_V": {"mean": -0.189, "standard_error": 0.075, "cells": 126, "mean_from_the_stack_with_no_layer": 0.023}, "r2SCAN": {"vacuum_step_hafnia_less_silica_eV": -0.36, "slab_gap_eV": 1.864, "highest_filled_state_shares": {"Si": 0.0, "O": 0.96, "Hf": 0.04, "W": 0.0}, "lowest_empty_state_shares": {"Si": 0.02, "O": 0.39, "Hf": 0.01, "W": 0.58}, "threshold_shift_V": -1.227, "largest_force_left_eV_per_angstrom": 0.101, "dopants": {"W": {"effective_coordination_number": 4.58, "oxygen_bond_angstrom": 1.827, "share_of_its_oxygens_on_Si": 0.22, "share_of_its_oxygens_on_Hf": 0.67}}, "Si_O_Si_bridges": 44, "oxygens_on_one_Si": 8, "O_O_bonds": 0}, "structure_from_the_learned_potentials": {"cell_angstrom": [10.5, 10.5, 29.0], "elements": "Si Si Si Si O Si O O O O O O O O Si O Si O O O O Si Si O Si O Si Si O Si O Si O O Si O O Si Si O Si O O O Si O Si O O O O O O O O Si O O O Si O O O O O O Si O O O Si O O O O Hf Hf Hf O O Hf O Hf O Hf O O Hf O O Hf Hf O O Hf Hf O O Hf Hf O O O O Hf O O Hf O Hf O O Hf O O O O O O O Hf O O O O Hf Hf O O O O O Hf Hf O O O O O O O O Hf Hf O O O W O O O W O W O O W O O O", "tags": "1011010101001010100110011001000000101001000111001101111100101101010111101222222221111221111221211111112211122121212122121112112122111222121222221111111111111111", "positions_angstrom": [[4.871, 10.341, 11.792], [0.029, 0.477, 6.427], [3.336, 2.263, 11.955], [1.18, 1.261, 10.032], [0.359, 4.674, 5.788], [9.076, 2.585, 11.177], [9.82, 3.483, 7.81], [8.65, 1.156, 11.837], [0.684, 6.24, 7.998], [6.32, 0.177, 11.252], [0.181, 1.954, 5.776], [3.672, 9.9, 8.079], [9.551, 7.705, 10.191], [10.15, 7.222, 5.799], [4.288, 4.134, 9.663], [7.643, 7.976, 5.877], [10.208, 6.419, 9.34], [6.54, 6.491, 7.675], [8.519, 3.264, 5.507], [3.876, 9.898, 10.618], [10.237, 7.686, 12.768], [5.299, 6.483, 8.687], [2.772, 0.63, 7.478], [2.738, 3.239, 13.081], [7.886, 10.358, 11.235], [7.267, 3.893, 7.73], [9.726, 9.904, 8.948], [2.368, 6.448, 10.57], [4.418, 3.445, 8.179], [9.18, 8.419, 6.304], [9.658, 9.838, 5.628], [4.358, 3.107, 6.608], [4.987, 6.878, 5.596], [2.139, 1.494, 8.706], [8.082, 4.993, 13.026], [1.559, 10.446, 6.636], [2.359, 4.843, 18.111], [0.732, 6.16, 6.368], [6.57, 6.749, 6.087], [5.14, 7.972, 9.332], [3.713, 6.039, 6.259], [9.44, 8.628, 7.923], [3.912, 6.239, 7.863], [4.262, 2.997, 10.817], [3.787, 8.886, 9.364], [3.063, 6.882, 12.047], [8.556, 4.02, 8.684], [9.779, 0.637, 7.872], [4.284, 1.09, 12.612], [1.969, 8.664, 13.58], [2.232, 6.563, 5.866], [0.026, 2.351, 10.446], [5.488, 5.258, 9.739], [8.148, 8.976, 12.032], [8.165, 3.1, 9.943], [9.001, 7.622, 11.738], [7.074, 5.351, 5.436], [8.817, 5.601, 9.007], [8.824, 3.707, 12.311], [9.993, 3.36, 6.199], [0.79, 6.046, 10.535], [2.156, 1.388, 11.293], [3.708, 4.437, 5.911], [0.525, 10.238, 9.896], [3.584, 1.677, 6.519], [9.033, 5.321, 14.263], [7.146, 3.866, 6.105], [3.0, 5.062, 10.033], [2.583, 7.814, 9.673], [8.338, 10.153, 9.717], [0.487, 8.19, 14.083], [5.812, 2.971, 5.875], [0.854, 1.652, 14.613], [0.825, 6.596, 23.511], [7.828, 6.596, 23.504], [4.328, 10.477, 22.033], [6.077, 2.642, 23.134], [7.827, 10.479, 22.035], [6.077, 4.112, 21.741], [9.58, 6.64, 21.548], [9.576, 2.641, 23.14], [6.203, 8.436, 17.742], [5.65, 5.015, 15.466], [4.366, 0.074, 19.923], [9.859, 5.74, 15.94], [6.078, 6.64, 21.548], [9.578, 4.112, 21.75], [0.455, 4.32, 18.274], [3.032, 10.023, 17.444], [5.747, 2.998, 19.147], [10.011, 7.343, 19.531], [7.828, 5.227, 22.03], [7.823, 3.789, 23.561], [10.337, 6.377, 17.87], [0.828, 5.229, 22.036], [2.308, 3.271, 15.018], [5.424, 0.668, 17.448], [10.429, 2.669, 19.148], [7.021, 1.433, 16.219], [2.726, 9.525, 19.34], [6.519, 3.371, 16.194], [5.665, 0.501, 15.029], [2.574, 1.392, 21.551], [2.576, 9.365, 21.75], [5.943, 6.763, 19.274], [0.927, 0.019, 19.875], [3.873, 9.126, 15.082], [0.825, 10.479, 22.036], [6.079, 1.389, 21.55], [7.22, 4.006, 18.227], [2.574, 6.643, 21.552], [7.808, 1.873, 18.068], [4.327, 5.228, 22.032], [3.203, 1.54, 15.678], [4.329, 6.594, 23.506], [6.072, 5.633, 17.465], [9.576, 9.364, 21.744], [4.328, 3.787, 23.559], [9.568, 9.148, 18.4], [6.078, 9.361, 21.744], [6.07, 1.156, 19.43], [7.841, 0.206, 19.938], [8.364, 7.296, 16.298], [0.827, 1.346, 23.511], [10.248, 9.538, 14.679], [9.701, 0.862, 19.225], [2.577, 2.641, 23.136], [7.478, 5.211, 19.796], [7.826, 9.038, 23.561], [0.824, 9.039, 23.562], [1.428, 7.958, 19.444], [0.838, 4.236, 15.996], [2.698, 6.241, 19.432], [2.576, 7.891, 23.138], [4.328, 9.036, 23.56], [0.827, 3.789, 23.564], [8.061, 10.104, 16.478], [7.827, 1.346, 23.51], [4.002, 7.833, 19.155], [4.326, 1.345, 23.505], [2.577, 4.114, 21.747], [9.577, 1.392, 21.554], [6.078, 7.89, 23.134], [9.576, 7.89, 23.134], [3.906, 4.263, 15.472], [9.026, 4.348, 17.286], [8.642, 1.653, 14.942], [4.179, 0.126, 16.106], [4.473, 5.464, 19.944], [4.474, 6.678, 14.453], [0.667, 7.095, 15.198], [10.096, 0.726, 15.401], [8.138, 6.275, 11.985], [3.679, 7.93, 13.531], [10.445, 0.856, 17.114], [6.601, 4.826, 13.68], [7.978, 8.56, 17.48], [7.926, 7.597, 19.219], [0.71, 5.482, 19.982], [4.942, 8.948, 12.708]]}, "structure_after_r2SCAN": {"cell_angstrom": [10.5, 10.5, 29.0], "elements": "Si Si Si Si O Si O O O O O O O O Si O Si O O O O Si Si O Si O Si Si O Si O Si O O Si O O Si Si O Si O O O Si O Si O O O O O O O O Si O O O Si O O O O O O Si O O O Si O O O O Hf Hf Hf O O Hf O Hf O Hf O O Hf O O Hf Hf O O Hf Hf O O Hf Hf O O O O Hf O O Hf O Hf O O Hf O O O O O O O Hf O O O O Hf Hf O O O O O Hf Hf O O O O O O O O Hf Hf O O O W O O O W O W O O W O O O", "tags": "1011010101001010100110011001000000101001000111001101111100101101010111101222222221111221111221211111112211122121212122121112112122111222121222221111111111111111", "positions_angstrom": [[4.965, 10.221, 11.794], [0.029, 0.477, 6.427], [3.452, 2.164, 11.926], [1.225, 1.228, 10.04], [0.359, 4.674, 5.788], [9.163, 2.579, 11.15], [9.82, 3.483, 7.81], [8.724, 1.172, 11.833], [0.684, 6.24, 7.998], [6.421, 0.104, 11.317], [0.181, 1.954, 5.776], [3.672, 9.9, 8.079], [9.629, 7.694, 10.196], [10.15, 7.222, 5.799], [4.32, 4.096, 9.672], [7.643, 7.976, 5.877], [10.236, 6.388, 9.353], [6.54, 6.491, 7.675], [8.519, 3.264, 5.507], [3.952, 9.887, 10.599], [10.484, 7.584, 12.716], [5.299, 6.483, 8.687], [2.772, 0.63, 7.478], [2.935, 3.162, 13.065], [7.992, 10.336, 11.293], [7.267, 3.893, 7.73], [9.726, 9.904, 8.948], [2.412, 6.376, 10.58], [4.418, 3.445, 8.179], [9.18, 8.419, 6.304], [9.658, 9.838, 5.628], [4.358, 3.107, 6.608], [4.987, 6.878, 5.596], [2.139, 1.494, 8.706], [8.324, 4.963, 13.041], [1.559, 10.446, 6.636], [2.932, 4.437, 18.0], [0.732, 6.16, 6.368], [6.57, 6.749, 6.087], [5.16, 7.976, 9.307], [3.713, 6.039, 6.259], [9.44, 8.628, 7.923], [3.912, 6.239, 7.863], [4.356, 2.913, 10.78], [3.798, 8.87, 9.363], [3.185, 6.717, 12.018], [8.556, 4.02, 8.684], [9.779, 0.637, 7.872], [4.355, 0.967, 12.61], [2.241, 8.523, 13.561], [2.232, 6.563, 5.866], [0.09, 2.332, 10.404], [5.487, 5.259, 9.742], [8.385, 8.996, 12.11], [8.208, 3.09, 9.944], [9.178, 7.613, 11.778], [7.074, 5.351, 5.436], [8.817, 5.601, 9.007], [9.056, 3.73, 12.256], [9.993, 3.36, 6.199], [0.825, 5.978, 10.522], [2.215, 1.343, 11.29], [3.708, 4.437, 5.911], [0.547, 10.218, 9.877], [3.584, 1.677, 6.519], [9.28, 5.227, 14.284], [7.146, 3.866, 6.105], [3.001, 4.976, 10.011], [2.62, 7.774, 9.703], [8.365, 10.128, 9.751], [0.793, 7.955, 14.042], [5.812, 2.971, 5.875], [1.325, 1.335, 14.576], [1.506, 6.155, 23.451], [8.509, 6.154, 23.444], [5.009, 10.036, 21.973], [6.758, 2.2, 23.074], [8.508, 10.038, 21.975], [6.758, 3.671, 21.681], [10.261, 6.199, 21.488], [10.258, 2.2, 23.08], [6.801, 8.225, 17.93], [6.05, 4.752, 15.504], [5.036, -0.374, 19.87], [10.265, 5.452, 15.924], [6.76, 6.198, 21.488], [10.259, 3.671, 21.689], [1.007, 3.97, 18.188], [3.595, 9.628, 17.416], [6.303, 2.626, 19.16], [10.644, 6.951, 19.507], [8.509, 4.786, 21.97], [8.504, 3.348, 23.501], [10.883, 6.004, 17.828], [1.509, 4.788, 21.976], [2.72, 3.016, 15.012], [5.883, 0.412, 17.393], [11.003, 2.314, 19.077], [7.465, 1.151, 16.157], [3.377, 9.096, 19.316], [6.945, 3.089, 16.122], [6.08, 0.216, 14.956], [3.255, 0.951, 21.491], [3.257, 8.924, 21.69], [6.565, 6.444, 19.288], [1.591, -0.378, 19.825], [4.21, 8.914, 14.992], [1.506, 10.038, 21.976], [6.76, 0.948, 21.49], [7.723, 3.669, 18.182], [3.255, 6.202, 21.492], [8.272, 1.576, 17.974], [5.008, 4.786, 21.972], [3.617, 1.303, 15.763], [5.01, 6.153, 23.446], [6.606, 5.356, 17.457], [10.257, 8.922, 21.684], [5.009, 3.345, 23.499], [10.21, 8.798, 18.379], [6.759, 8.92, 21.684], [6.688, 0.785, 19.366], [8.493, -0.172, 19.841], [8.864, 7.054, 16.355], [1.508, 0.905, 23.451], [10.558, 9.264, 14.706], [10.38, 0.482, 19.225], [3.258, 2.2, 23.076], [8.141, 4.809, 19.742], [8.507, 8.596, 23.501], [1.505, 8.598, 23.502], [2.068, 7.534, 19.381], [1.271, 3.976, 15.932], [3.336, 5.796, 19.364], [3.257, 7.45, 23.078], [5.009, 8.595, 23.5], [1.508, 3.348, 23.504], [8.56, 9.853, 16.508], [8.508, 0.905, 23.45], [4.624, 7.411, 19.111], [5.008, 0.903, 23.445], [3.258, 3.672, 21.687], [10.258, 0.951, 21.494], [6.759, 7.448, 23.074], [10.257, 7.449, 23.074], [4.334, 3.973, 15.441], [9.523, 4.002, 17.217], [9.109, 1.427, 14.939], [4.624, -0.113, 16.08], [5.12, 5.063, 19.888], [4.727, 6.445, 14.362], [1.049, 6.789, 15.07], [10.545, 0.461, 15.391], [8.3, 6.286, 12.057], [3.928, 7.732, 13.502], [10.972, 0.558, 17.087], [6.858, 4.696, 13.665], [8.562, 8.325, 17.554], [8.575, 7.243, 19.229], [1.35, 5.071, 19.913], [5.12, 8.762, 12.574]]}, "run_times": ["melt and quench of 2 cells with the learned potential PET-MAD, 64 runs (160 atoms): 2,167 to 4,503 s each on 4 vCPUs (AMD EPYC, Intel Xeon).", "r²SCAN relaxation, 128 runs (160 atoms): 120 to 863 s each on 16 vCPUs (AMD EPYC, Intel Xeon).", "HSE06 single point, 4 runs (160 atoms): 440 to 1,287 s each on 16 vCPUs (AMD EPYC, Intel Xeon)."]}